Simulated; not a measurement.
{"formula": "YRhH3", "space_group": "Cmcm", "property": "Bader charges", "method": {"name": "r²SCAN, with Bader's analysis of the density", "program": "our DFT code", "known_error": "In our tests on over 100 crystals, our DFT code's and VASP's mean charges of an element differed by 0.01 e in the median, and by about 0.3 e at most, in perchlorates, where our DFT code's match a calculation with all the electrons."}, "notes": ["Sites are numbered by element in the order of the structure's list, and are given only where an element's atoms differ by 0.05 e or more.", "A Bader charge is not an oxidation state: in a salt it's usually smaller, and in an alloy it also counts how the atoms share the space.", "Our own script averages the atoms' charges, and gives any maximum of the density on a bond between two like atoms of a non-metal or metalloid to those atoms.", "Electrons between the atoms, as in an electride, count as an atom's unless the density has a maximum there."], "structure": {"cell": {"a": 3.807, "b": 11.327, "c": 4.653}, "sites": [["Y", "4c", 0, 0.1292, 0.25], ["Rh", "4c", 0, 0.4173, 0.25], ["H", "4c", 0, 0.9203, 0.25], ["H", "8f", 0, 0.3138, 0.5037]], "relaxed_in": "r²SCAN", "starting_structure": "a calculated one from the Alexandria database"}, "values": {"mean_charges_e": {"Y": 1.92, "Rh": -0.6, "H": -0.44}, "charges_of_unlike_sites_e": {"H1": -0.38, "H2": -0.47}, "mean_basin_volumes_Å3": {"Y": 13.6, "Rh": 19.2, "H": 5.8}}, "ground_state": {"method": "r²SCAN", "program": "our DFT code", "energy_above_hull_meV_per_atom": 0, "magnetic_order": "none"}, "run_times": {"this_property": ["Our DFT code, r²SCAN single point with Bader charges (10 atoms, 864 k-points): 10 s on 4 vCPUs (AMD EPYC)."]}}